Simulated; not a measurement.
{"formula": "Ba3Ag4In2", "space_group": "C2/m", "property": "optical response and colour of a metal", "method": {"name": "r²SCAN", "program": "dft", "known_error": "In our tests on 21 metals, its reflectance near 633 nm missed the measured one by 4 percentage points in the median, but by 19 to 28 in copper, TiN and AuAl₂, and in an earlier test by 38 in VN."}, "notes": ["The spectrum is that of independent particles, without local fields or spin–orbit coupling. The free electrons' damping isn't calculated, but taken as 0.1 eV. The transitions between bands are smeared by 0.1 eV, and their lifetimes, which would smooth peaks and dips, are left out.", "A reflectance is a flat surface's at normal incidence, and the colour is that of its mirror reflection in daylight. They and ε are means over polarisations. The film is free-standing and has that mean ε, and the sunlight is AM1.5G. The sphere is far smaller than the wavelength, and a value for a range is a mean over photon energy.", "r²SCAN puts the filled d bands of Ag too high, so any transitions from them begin too low, in a true metal by some tenths of an eV.", "The lowest plasmon is taken as the first energy at which ε₁ rises through zero with an ε₂ under 2, or under 5 if that zero is sharp. The strongest peak of energy loss can lie far higher. Over 8 eV ε₁ often grazes zero, so the plasmon can be many eV wide, and another zero could have counted. Its energy hasn't been tested against measurement."], "values": {"unscreened_plasma_energy_of_free_electrons_eV": 2.85, "least_unscreened_plasma_energy_over_polarisations_eV": 2.16, "polarisation_of_plasmon_and_onset": "in the direction in which the crystal conducts best", "lowest_plasmon_eV": 8.06, "interband_onset_eV": null, "reflectance_percent": {"450 nm": 49, "550 nm": 55, "633 nm": 61, "650 nm": 61}, "permittivity_at_633_nm": {"ε1": -7.3, "ε2": 11}, "interband_ε2": {"0.5 eV": 72, "0.75 eV": 47, "1 eV": 32, "1.25 eV": 26, "1.5 eV": 17, "2 eV": 11, "3 eV": 5.4, "5 eV": 4.5}, "plasmonic_quality_−ε1/ε2_at_633_nm": 0.64, "colour_CIELAB": {"L*": 80, "a*": 2, "b*": 8, "C*": 8}, "sunlight_absorbed_by_an_opaque_piece_percent": 39, "daylight_through_a_10_nm_film_percent": 41, "width_of_hyperbolic_range_eV": 0.0, "absorption_of_a_small_sphere_in_water_um2_per_um3": {"400 to 700 nm": 34, "700 to 1350 nm": 6.2}, "mean_interband_ε2_from_800_to_2500_nm": 36}, "structure": {"cell": {"a": 12.336, "b": 4.998, "c": 9.659, "beta": 111.46}, "sites": [["Ba", "2a", 0, 0, 0], ["Ba", "4i", 0.3661, 0, 0.3113], ["Ag", "4i", 0.1097, 0, 0.42], ["Ag", "4i", 0.2726, 0, 0.935], ["In", "4i", 0.3381, 0, 0.6739]], "relaxed_in": "r²SCAN", "starting_structure": "a calculated one from the Alexandria database"}, "ground_state": {"method": "r²SCAN", "program": "dft", "energy_above_hull_meV_per_atom": 69, "magnetic_order": "none"}, "notes_on_the_results": {"notes": ["The free electrons' plasma energy is 2.85 eV (3.3 along b, 2.9 at 17° from c and 2.2 at 39° from a). The plasmon is given for light polarised in the direction in which the crystal conducts best. With the transitions between bands, the lowest plasmon lies at 8.06 eV, where that polarisation's ε₁ rises through zero and ε₂, with the free electrons' part, is 1.4.", "For light polarised in the direction in which the crystal conducts best, the ε₂ of the transitions between bands is already over 1 at 0.3 eV, the lowest energy that is looked at, so no onset is given. A clear window, in which it stays under 1 just above the plasmon, is looked for only where the plasmon lies under 5 eV.", "At 633 nm, by axis, ε is −8.9 + 10i at 15° from c, −8.6 + 12i along b and −4.5 + 13i at 36° from a. Depending on the polarisation, the reflectance runs from 55 to 65%, a contrast of 10 points.", "The absorption of a small sphere of it in water has no strong, clear peak between 0.5 and 5 eV, but rises to 85 μm² per μm³ by 5 eV. The sphere's plasmon needs ε₁ near −3.5 and a small ε₂.", "From 0.42 eV to 1.20 eV, ε₁ is negative for one polarisation and positive for another, and that is the widest of several such stretches. But to count as hyperbolic it has to be larger in size than ε₂ in both, and no such range is 0.05 eV wide. Within that stretch it comes nearest at 0.96 eV, where ε is −19 + 32i at 29° from c and 5.9 + 30i at 51° from a."]}, "run_times": {"this_property": ["r²SCAN single point with independent-particle optics (9 atoms, 240 k-points, 157 bands, k·p interpolation between the k-points): 51 s on 16 vCPUs (AMD EPYC)."]}}